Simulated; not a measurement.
{"formula": "NaNiP3O9", "space_group": "R3", "property": "orbital make-up of the electronic states", "method": {"name": "r²SCAN+U (U = 2.4 eV on Ni), with Löwdin's projections of the states", "program": "our DFT code", "known_error": "In our tests on eleven compounds of Cr to Ni, VASP's U, which acts on other orbitals than our DFT code's, gave the d states 1 to 9 points more of the valence edge, in one made the lowest empty state another band's, and moved the d states' centre up by up to 0.4 eV and the anion's p down by up to 0.6 in the five where those were compared, while another choice of orbitals often changes a share by 10 to 60% of itself."}, "notes": ["Our DFT code projects the states on free atoms' orbitals, made orthogonal by Löwdin's method, and our own script averages over energy, so counts and shares are approximate.", "A shell's centre is the mean energy of the middle 80% of its filled states, over all its element's atoms, and its marks are the means around their 10% and 90% points. Its count includes its share of the bonds, so a formally empty shell has one too.", "Energies are from the valence-band top, and states are counted down to −12 eV. A shell may have gaps between its marks, so its centre is a mean and needn't be a level. Weight in a distant band can pull a mark far out, and the centre too.", "The U lowers the filled states of the shell that it acts on and raises the empty ones, so these figures depend on its size.", "The shares of the highest filled and the lowest empty state are means over any states that are degenerate with them. Those within 0.3 eV can differ, since a flatter band nearby can outweigh that state.", "The rest of the states lies in shells that aren't named, such as most elements' outer s, or in no orbital, as between the atoms. Most metals' empty p shells aren't projected on, so their neighbours' counts and shares take in part of that weight.", "The remaining notes are on the crystal's structure and ground state.", "In our tests on oxides of divalent Mn or Ni, the gap in r²SCAN with a U was mostly too narrow, by up to 1.8 eV.", "r²SCAN+U can choose the wrong magnetic order, or give one to a crystal that really has none."], "caution": "Some of these results are doubtful; see the notes after them.", "values": {"filled_shells": {"Ni 3d": {"electrons_per_atom": 8.2, "centre_eV": -1.62, "lower_mark_eV": -4.5, "upper_mark_eV": -0.1}, "P 3p": {"electrons_per_atom": 1.1, "centre_eV": -5.78, "lower_mark_eV": -10.0, "upper_mark_eV": -1.9}, "O 2p": {"electrons_per_atom": 5.0, "centre_eV": -3.13, "lower_mark_eV": -7.3, "upper_mark_eV": -0.7}}, "shares_within_0.3_eV_of_the_valence_band_top_percent": {"O 2p": 58, "Ni 3d": 38, "P 3p": 1, "the rest": 2}, "shares_within_0.3_eV_of_the_conduction_band_bottom_percent": {"Ni 3d": 85, "O 2p": 7, "P 3p": 3, "the rest": 5}, "shares_of_the_highest_filled_state_percent": {"O 2p": 70, "Ni 3d": 25, "P 3p": 2, "the rest": 3}, "shares_of_the_lowest_empty_state_percent": {"Ni 3d": 83, "O 2p": 6, "P 3p": 4, "the rest": 6}, "other_spins_edge_below_the_valence_band_top_eV": 0.02, "other_spins_edge_above_the_conduction_band_bottom_eV": 0.6, "top_and_bottom_have_opposite_spins": true}, "structure": {"cell": {"a": 9.985, "c": 6.7}, "sites": [["Na", "3a", 0, 0, 0], ["Ni", "3a", 0, 0, 0.4717], ["P", "9b", 0.1109, 0.7655, 0.3444], ["O", "9b", 0.0608, 0.7158, 0.5699], ["O", "9b", 0.0769, 0.889, 0.2825], ["O", "9b", 0.1864, 0.0636, 0.6569]], "relaxed_in": "r²SCAN+U (U = 2.4 eV on Ni)", "starting_structure": "a calculated one from the Open Quantum Materials Database"}, "ground_state": {"method": "r²SCAN+U", "program": "our DFT code", "energy_above_hull_meV_per_atom": 20, "magnetic_order": "ferromagnetic", "kind_of_order_is_decided_in_this_method": false}, "notes_on_the_results": {"notes": ["What a shell has below the lowest energy that is counted, as in the 2s bands of N, O and F, is left out, so its count can be short. That limit may run through a band here, so the marks and centres of P 3p may depend on it.", "The remaining notes are on the crystal's structure and ground state.", "The crystal lies 20 meV per atom above another structure of this formula, one from the Materials Project in space group Pcca.", "The magnetic order is undecided, since the lowest states are too close to rank with confidence."]}, "run_times": {"this_property": ["Our DFT code, r²SCAN+U single point with density of states (14 atoms, 5×5×5 k-mesh, 11×11×11 k-mesh for the density of states, spin-polarised): 78 s on 16 vCPUs (Intel Xeon)."]}}